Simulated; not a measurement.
{"formula": "Sr2PdAu3Ga4", "space_group": "P-4m2", "property": "Bader charges", "method": {"name": "r²SCAN, with Bader's analysis of the density", "program": "our DFT code", "known_error": "In our tests on over 100 crystals, our DFT code's and VASP's mean charges of an element differed by 0.01 e in the median, and by about 0.3 e at most, in perchlorates, where our DFT code's match a calculation with all the electrons."}, "notes": ["Sites are numbered by element in the order of the structure's list, and are given only where an element's atoms differ by 0.05 e or more.", "A Bader charge is not an oxidation state: in a salt it's usually smaller, and in an alloy it also counts how the atoms share the space.", "Our own script averages the atoms' charges, and gives any maximum of the density on a bond between two like atoms of a non-metal or metalloid to those atoms.", "Electrons between the atoms, as in an electride, count as an atom's unless the density has a maximum there.", "The values leave out spin–orbit coupling."], "structure": {"cell": {"a": 4.483, "c": 10.469}, "sites": [["Sr", "2g", 0, 0.5, 0.2476], ["Pd", "1a", 0, 0, 0], ["Au", "1b", 0.5, 0.5, 0], ["Au", "2g", 0, 0.5, 0.6335], ["Ga", "1c", 0.5, 0.5, 0.5], ["Ga", "1d", 0, 0, 0.5], ["Ga", "2g", 0, 0.5, 0.8815]], "relaxed_in": "r²SCAN", "starting_structure": "a calculated one from the Alexandria database"}, "values": {"mean_charges_e": {"Sr": 1.44, "Pd": -0.69, "Au": -1.16, "Ga": 0.32}, "charges_of_unlike_sites_e": {"Au1": -0.97, "Au2": -1.26}, "mean_basin_volumes_Å3": {"Sr": 18.8, "Pd": 22.4, "Au": 27.5, "Ga": 16.9}}, "ground_state": {"method": "r²SCAN", "program": "our DFT code", "energy_above_hull_meV_per_atom": 2, "magnetic_order": "none"}, "run_times": {"this_property": ["Our DFT code, r²SCAN single point with Bader charges (10 atoms, 432 k-points): 41 s on 4 vCPUs (AMD EPYC)."]}}